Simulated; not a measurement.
{"formula": "AgGaOS", "space_group": "P2_1/c", "property": "relaxed structure and formation energy", "method": {"name": "r²SCAN", "program": "dft", "known_error": "On compounds other than oxides and halides in our tests, it missed measured formation enthalpies by 0.06 eV per atom and volumes by 1.6% on average. Its competing phases and elements may have used any of our builds. Put on one zero, their energies agreed within 0.13 meV per atom in nine of ten, but about one magnetic run in fifty ended in another state."}, "notes": ["DFT took every step of the relaxation. No distortion of lower symmetry was looked for, except any that an order of spins or orbitals brings, so the crystal may be unstable against one.", "The hull is built from a list of measured and predicted phases of these elements, in the same method. Most of those were relaxed by a learned potential and then loosely by DFT, which in a few left the potential's cell as it was.", "In our tests the cohesive energies of 22 transition metals missed by 0.4 eV per atom on average, and a compound carries its elements' errors in proportion.", "Our list of phases has no other structure of this formula, so none was compared.", "r²SCAN puts Cu's and Ag's filled d levels too high, so such a compound's gap is typically 0.6 to 1.1 eV too narrow, and can close."], "caution": "Some of these results are doubtful; see the notes after them.", "structure": {"cell": {"a": 9.218, "b": 5.508, "c": 5.834, "beta": 98.09}, "sites": [["Ag", "4e", 0.0398, 0.2183, 0.3365], ["Ga", "4e", 0.3992, 0.0887, 0.3128], ["O", "4e", 0.4578, 0.1626, 0.6294], ["S", "4e", 0.1906, 0.5384, 0.6181]], "relaxed_in": "r²SCAN", "before_relaxation": {"source": "a calculated one from the Open Quantum Materials Database", "space_group": "P2_1", "cell": {"a": 5.853, "b": 5.407, "c": 9.387, "beta": 99.27}, "sites": [["Ag", "2a", 0.0131, 0, 0.4303], ["Ag", "2a", 0.4861, 0.312, 0.5571], ["Ga", "2a", 0.0589, 0.2081, 0.8946], ["Ga", "2a", 0.4392, 0.04, 0.1023], ["O", "2a", 0.1247, 0.9506, 0.0368], ["O", "2a", 0.3752, 0.2915, 0.9562], ["S", "2a", 0.1168, 0.5993, 0.3223], ["S", "2a", 0.3883, 0.6892, 0.688]]}}, "values": {"formation_energy_eV_per_atom": -1.009, "energy_above_hull_meV_per_atom": 103, "cohesive_energy_eV_per_atom": 3.89, "band_gap_eV": 1.26, "gap_is_direct": false, "least_direct_gap_eV": 1.39, "density_g_per_cm3": 5.11, "volume_Å3_per_atom": 18.33, "magnetic_order": "none", "dimensions_of_bonding": 3, "is_polar": false, "nearest_neighbours_Å": {"Ga–O": 1.86, "Ga–S": 2.21, "Ag–S": 2.46}, "neighbours": {"Ag": "4 S (3 at 2.46 to 2.66 and 1 at 3.31 Å) and 5 Ag (2 at 2.94, 2 at 2.99 and 1 at 3.22 Å)", "Ga": "3 O (1 at 1.86, 1 at 1.89 and 1 at 1.91 Å) and 1 S at 2.21 Å [GaO₃S, with angles of 84 to 133°]", "O": "3 Ga (1 at 1.86, 1 at 1.89 and 1 at 1.91 Å)", "S": "1 Ga at 2.21 Å and 4 Ag (3 at 2.46 to 2.66 and 1 at 3.31 Å)"}, "shortest_distances_of_other_pairs_Å": {"Ga–Ga": 2.84, "Ag–Ga": 3.41}, "lowest_mixture_of_other_formulas": [{"formula": "Ga2O3", "space_group": "C2/m", "share_of_atoms": 0.417, "formation_energy_eV_per_atom": -2.087, "structure_is_from": "the Materials Project"}, {"formula": "AgGaS2", "space_group": "I-42d", "share_of_atoms": 0.333, "formation_energy_eV_per_atom": -0.634, "structure_is_from": "the Materials Project"}, {"formula": "Ag2S", "space_group": "Cmcm", "share_of_atoms": 0.25, "formation_energy_eV_per_atom": -0.125, "structure_is_from": "the Materials Project"}], "energy_above_that_mixture_meV_per_atom": 103, "lower_form_from_a_second_start": {"space_group": "P2_1/c", "cell": {"a": 9.026, "b": 5.751, "c": 5.765, "beta": 93.72}, "sites": [["Ag", "4e", -0.0063, 0.2967, 0.1678], ["Ga", "4e", 0.4014, 0.105, 0.3293], ["O", "4e", 0.4659, 0.1545, 0.6429], ["S", "4e", 0.1925, 0.4909, 0.6325]]}}, "notes_on_the_results": {"notes": ["The crystal's relaxation began in space group P2_1 with 16 atoms in the primitive cell, and ended within 0.03 Å of the higher symmetry of space group P2_1/c.", "Through its 4 S, Ag shares edges with 6 Ag, and corners with 4 Ga. Through its 3 O and 1 S, Ga shares an edge with 1 Ga, and corners with 4 Ag and 4 Ga (Ga–O–Ga 131 to 133°).", "Started from a learned potential's guess instead, DFT relaxes the crystal into another form, with space group P2_1/c and 18.66 Å³ per atom, which is 7 meV per atom lower, and which the energy above the hull doesn't count.", "Neighbours in that form: Ag has 4 S (2 at 2.43 to 2.46, 1 at 2.92 and 1 at 3.32 Å, the nearest two 155° apart) and 5 Ag (2 at 2.93, 2 at 3.03 and 1 at 3.04 Å) [1 more S at 3.83 Å]. Ga has 3 O (1 at 1.87, 1 at 1.88 and 1 at 1.91 Å) and 1 S at 2.21 Å [GaO₃S, with angles of 83 to 137°]. O has 3 Ga (1 at 1.87, 1 at 1.88 and 1 at 1.91 Å). S has 1 Ga at 2.21 Å and 4 Ag (2 at 2.43 to 2.46, 1 at 2.92 and 1 at 3.32 Å). The shortest Ga–Ga distance is 2.84 Å and Ag–Ga 3.90 Å.", "The other values and the later notes are of the crystal, and not of that form.", "The formation energy is relative to fcc Ag, α-Ga, O₂ molecules and orthorhombic S₈.", "No moments survive from a start with parallel spins.", "The band gap is indirect, from a point near k = (0.4, 0.31, −0.31) to Γ. The least direct gap lies at Γ. Here k is in the reciprocal axes of the conventional cell."]}, "run_times": {"relaxation_and_ground_state": ["The learned potential PET-MAD, first guess at the structure, which DFT may not use (16 atoms): 15 s on 4 vCPUs (AMD EPYC).", "r²SCAN single point, 2 runs (16 atoms, 36 k-points, spin-polarised): 19 to 21 s each on 4 vCPUs.", "r²SCAN relaxation, 6 runs (16 atoms): from 22 s (150 k-points, 2 steps) to 2.2 min (140 k-points, 2 steps) on 4 vCPUs, summing to 5.2 min.", "r²SCAN single point with band energies, 3 runs (16 atoms, 36 k-points): from 20 s (bands at 15 k-points) to 38 s (bands at 20 k-points) on 4 vCPUs, summing to 92 s.", "Together these used 30 vCPU-minutes."]}}